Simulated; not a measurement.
{"formula": "TaMnRh2", "space_group": "I4/mmm", "property": "plasma frequency and Fermi velocity", "method": {"name": "r²SCAN", "program": "The DFT code and BoltzTraP2 26.3.1", "known_error": "In our tests on 28 metals, its plasma frequencies missed the measured ones by 13% in the median and were mostly too high, most of all in the magnets Fe and FeSn, at 1.7 and 2.6 times the measured."}, "notes": ["BoltzTraP2 interpolated the bands from 11220 irreducible k-points. The sums over the Fermi surface are at 300 K, without spin–orbit coupling. The plasma frequency is Drude's, unscreened. All electrons are taken to have one mean free path λ, which isn't calculated. Correlations that make electrons heavier are left out.", "These are the figures of the magnetic order that is given, and can change much with that order.", "The remaining notes are on the crystal's structure and ground state.", "r²SCAN can give a metal moments that are too large, or that the real one lacks, and can choose the wrong order."], "structure": {"cell": {"a": 4.136, "c": 6.96}, "sites": [["Ta", "2a", 0, 0, 0], ["Mn", "2b", 0, 0, 0.5], ["Rh", "4d", 0, 0.5, 0.25]], "relaxed_in": "r²SCAN", "starting_structure": "a calculated one from the Alexandria database"}, "values": {"plasma_frequency_eV": 1.79, "rms_fermi_velocity_1e5_m_per_s": 3.08, "resistivity_times_mean_free_path_1e-16_ohm_m2": 52.5, "lowest_plasma_frequency_eV": 1.41, "highest_plasma_frequency_eV": 2.37, "resistivity_times_mean_free_path_along_best_axis_1e-16_ohm_m2": 32.2, "resistivity_times_mean_free_path_along_worst_axis_1e-16_ohm_m2": 76.9}, "ground_state": {"method": "r²SCAN", "program": "dft", "energy_above_hull_meV_per_atom": 0, "magnetic_order": "antiferromagnetic"}, "notes_on_the_results": {"notes": ["The plasma frequency is 1.41 eV in the ab plane and 2.37 along c, with a root mean square of 1.79. On their own k-mesh, these sums have 0.19 states per eV and atom at the Fermi level.", "The resistivity times λ is 76.9 × 10⁻¹⁶ Ω m² in the ab plane and 32.2 along c, with a harmonic mean of 52.5."]}, "run_times": {"this_property": ["r²SCAN single point with band energies, 59 runs (16 atoms, 864 k-points, spin-polarised): from 47 s (bands at 351 k-points) to 4.0 min (bands at 350 k-points) on 16 vCPUs, summing to 2.0 h.", "BoltzTraP2, band interpolation and Boltzmann transport, 5 runs (16 atoms, 24 bands): from 4 s (46 irreducible k-points) to 33 s (1,470 irreducible k-points) on 4 vCPUs (AMD EPYC), summing to 59 s.", "BoltzTraP2, band interpolation and Boltzmann transport, 2 runs (16 atoms, 24 bands): 90 s (3,864 irreducible k-points) and 11 min (11,220 irreducible k-points) on 32 vCPUs (AMD EPYC).", "Together these used 39 vCPU-hours."]}}